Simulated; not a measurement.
{"material": "Fm-3m Co₂FeAl(110) on P-6m2 LiPd(10-10)", "family": "joints between two conductors", "design": {"substrate": "LiPd", "film": "Co2FeAl", "fit": 1}, "method": "One abrupt interface between two stoichiometric slabs in vacuum, at 0 K, with the film strained to the substrate. Indices are on the axes of each space group's standard setting. Each crystal was relaxed beforehand in r²SCAN+rVV10 in VASP. The learned potential PET-MAD ranked its faces and endings, and with D3 chose the arrangement, and but for magnetic metals and some other magnets set the film's thinning and inner displacements and each slab's far face, which DFT holds as they are. r²SCAN+rVV10 in our DFT code (PAW, 480 eV, dipole correction) relaxed up to 6 Å on each side of the interface, and the same atoms of each slab alone, for up to three pairs of endings. The values are those of the pair with the highest work of separation less the cost of its two cuts, which is the potential's less what the bare slabs gain in DFT.", "check_against_measurements": {"summary": "The works were compared with published values for 30 pairs. The 6 pairs of solid elements, whose values rest on estimated surface energies, were 0.27 J/m² off (root mean square), but the 24 of a metal on a carbide, nitride or boride, mostly measured as liquid drops and then raised by 28% (the median by which the solid metals' calculated surface energies exceed their liquids' measured surface tensions), were 1.3 J/m² too high on average, and their differences hardly beat predicting none (1.15 against 1.26 J/m²). The work functions of 41 faces, nearly all of elements, were 0.31 eV off, and 0.11 eV too low on average. Works between other compounds, and the distance, are unchecked. About a fifth of the library was added after this comparison: most of its magnets, ordered alloys and semimetals, every crystal of over 24 atoms, and those with Pr, Nd or a noble gas.", "properties": {"work of separation": {"bar": "missed, with an error in a change of 1.18 J/m², against a bar of 0.45 and 1.44 for predicting no change", "least_change_taken_as_resolved": "1.45 J/m²"}, "contact potential": {"bar": "missed, with an error in a change of 0.41 eV, against a bar of 0.30 and 0.82 for predicting no change", "least_change_taken_as_resolved": "0.45 eV"}}}, "warnings": ["Nothing tests how far the two crystals would react in time, or whether this interface could be grown. Other faces, endings or oxygen contents can give very different values."], "substrate": {"formula": "LiPd", "space_group": "P-6m2", "lattice_lengths_A": [2.76, 2.76, 4.127], "face": "(10-10)", "cells_in_the_ending": 1, "outer_planes_before_relaxing": "Pd, Li at 0.8 Å, Pd at 2.4 Å", "on_the_relaxed_bare_face": "each element's outermost atom lies at a depth of 0.0 Å for Pd and 0.4 Å for Li", "bare_work_function_eV": 4.58}, "film": {"formula": "Co2FeAl", "space_group": "Fm-3m", "lattice_lengths_A": [5.644, 5.644, 5.644], "face": "(110)", "cells_in_the_ending": 1, "outer_planes_before_relaxing": "Co₂FeAl, Co₂FeAl at 2.0 Å", "on_the_relaxed_bare_face": "each element's outermost atom lies at a depth of 0.0 Å for Al, 0.1 Å for Co and 0.1 Å for Fe", "note": "The lattice lengths are the unstrained crystal's, and the bare levels the strained film's.", "bare_work_function_eV": 4.82}, "fit": "1 cell of Co₂FeAl(110) on 2 of LiPd(10-10), with [1-10] along [0001], in 22.8 Å² and 44 atoms; the film is strained by +3.4% and −2.2% in the plane and −0.7% along its normal", "values": {"work_of_separation_J_per_m2": 3.83, "shortest_distance_across_A": 2.51, "contact_potential_eV": 0.23}, "standard_errors": {}, "definitions": {"work_of_separation_J_per_m2": "The energy to part the interface into two relaxed slabs, with the film still strained.", "shortest_distance_across_A": "The shortest distance between an atom of the substrate and one of the film.", "contact_potential_eV": "The film's work function less the substrate's, on the bare faces that join."}, "search": ["the learned potential PET-MAD, with D3's dispersion, relaxed 32 placings, and has a work of separation of 3.96 J/m² for this one", "LiPd ends, before relaxing and in one cell of its face, in Pd, Li at 0.8 Å, Pd at 2.4 Å", "Co₂FeAl ends, before relaxing and in one cell of its face, in Co₂FeAl, Co₂FeAl at 2.0 Å", "the potential has no spin, and was given Ni in place of Co and Cr in place of Fe", "in the search, ferromagnetic Co₂FeAl kept its bulk's structure throughout"], "other_endings": [], "bonding": "shortest distance across 2.51 Å (Al–Pd, the film's atom first); contacts within 1.17 times their covalent radii and 0.7 Å of both atoms' shortest: Al–Pd 8.8 per nm² at 2.51 Å, Fe–Pd 8.8 per nm² at 2.56–2.57 Å, Co–Li 17.6 per nm² at 2.75–2.78 Å, Co–Pd 17.6 per nm² at 2.83–2.94 Å", "structure": {"cell_A": [[0.0, 4.127, 0.0], [-5.52, 0.0, 0.0], [0.0, 0.0, 35.84]], "symbols": "Li Pd Li Pd Li Pd Li Pd Li Pd Li Pd Li Pd Li Pd Li Pd Li Pd Co Co Fe Al Co Co Fe Al Co Co Fe Al Co Co Fe Al Co Co Fe Al Co Co Fe Al", "substrate_atoms": 20, "positions_from_the_learned_potential_A": [[-0.01, 4.12, 6.77], [-1.39, 2.06, 7.73], [-1.38, 4.13, 9.25], [-0.0, 2.06, 10.09], [-0.0, 0.0, 11.66], [-1.38, 2.06, 12.44], [-1.38, 4.12, 14.18], [-5.52, 2.05, 14.76], [-2.75, 0.05, 16.71], [-1.37, 2.13, 17.09], [-2.77, 4.12, 6.77], [-4.15, 2.06, 7.73], [-4.14, 4.13, 9.25], [-2.76, 2.06, 10.09], [-2.76, 0.0, 11.66], [-4.14, 2.06, 12.44], [-4.14, 4.12, 14.16], [-2.76, 2.05, 14.76], [-5.51, 0.05, 16.76], [-4.14, 2.12, 17.09], [-1.38, 1.97, 29.07], [-4.14, 1.97, 29.07], [-2.76, 4.04, 29.07], [-5.52, 4.04, 29.07], [-4.14, 4.04, 27.08], [-1.38, 4.04, 27.08], [-5.52, 1.97, 27.08], [-2.76, 1.97, 27.08], [-1.38, 1.97, 25.1], [-4.14, 1.97, 25.1], [-2.76, 4.04, 25.1], [-5.52, 4.04, 25.1], [-4.14, 4.04, 23.12], [-1.38, 4.04, 23.12], [-5.52, 1.97, 23.12], [-2.76, 1.97, 23.12], [-1.38, 1.97, 21.14], [-4.14, 1.97, 21.14], [-2.76, 4.04, 21.14], [-5.52, 4.04, 21.14], [-4.14, 4.04, 19.16], [-1.38, 4.04, 19.16], [-5.52, 1.97, 19.16], [-2.76, 1.97, 19.16]], "relaxed_positions_A": [[-0.01, 4.12, 6.77], [-1.39, 2.06, 7.73], [-1.38, 4.13, 9.25], [-0.0, 2.06, 10.09], [0.0, 0.0, 11.66], [-1.38, 2.06, 12.45], [-1.38, 4.13, 14.18], [-5.52, 2.06, 14.79], [-2.76, 0.01, 16.75], [-1.38, 2.07, 17.13], [-2.77, 4.12, 6.77], [-4.15, 2.06, 7.73], [-4.14, 4.13, 9.25], [-2.76, 2.06, 10.09], [-2.76, 0.0, 11.66], [-4.14, 2.06, 12.45], [-4.14, 4.13, 14.17], [-2.76, 2.06, 14.8], [-5.52, 0.02, 16.76], [-4.14, 2.07, 17.13], [-1.38, 1.98, 29.18], [-4.14, 1.98, 29.18], [-2.76, 4.05, 29.18], [-5.52, 4.05, 29.18], [-4.14, 4.05, 27.2], [-1.38, 4.05, 27.2], [-5.52, 1.98, 27.2], [-2.76, 1.98, 27.2], [-1.38, 1.98, 25.21], [-4.14, 1.98, 25.21], [-2.76, 4.05, 25.21], [-5.52, 4.05, 25.21], [-4.14, 4.05, 23.2], [-1.38, 4.05, 23.2], [-5.52, 1.99, 23.22], [-2.76, 1.99, 23.22], [-1.38, 1.99, 21.21], [-4.14, 1.99, 21.21], [-2.76, 4.06, 21.17], [-5.52, 4.06, 21.19], [-4.16, 4.06, 19.15], [-1.36, 4.06, 19.15], [-5.52, 2.0, 19.3], [-2.76, 2.0, 19.22]], "largest_force_eV_per_A": 0.038}, "run_times": ["structure search with the learned potential PET-MAD and D3 (44 atoms): 57 s on 16 vCPUs (Intel Xeon).", "r²SCAN+rVV10 relaxation of a slab in our DFT code, 3 runs (20 to 44 atoms): 20 to 208 s each on 16 vCPUs (AMD EPYC, Intel Xeon).", "r²SCAN+rVV10 single point of a slab in our DFT code, 3 runs (20 to 44 atoms): 13 to 135 s each on 16 vCPUs (AMD EPYC)."]}